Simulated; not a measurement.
{"formula": "FeC6H2O4N2·2H2O", "space_group": "P-1", "property": "lattice thermal conductivity", "of": {"temperature_K": 600}, "method": {"name": "the phonons' Boltzmann equation with three-phonon, four-phonon and isotope scattering but none by spins, and wave-like tunnelling between branches, on forces from r²SCAN+rVV10", "program": "The DFT code, phono3py 4.13 and FourPhonon 1.3, with our own scripts for the force constants", "known_error": "In our tests near 300 K, some in PBEsol, crystals that were too anharmonic for this method or had imaginary modes came out at 0.3 to 4 times the measured value."}, "notes": ["The forces are those of the antiferromagnetic state that was calculated, at 0 K. Heat that the spins carry is left out, and so is their scattering of phonons. That scattering would lower the lattice's part, above all where the spins are disordered. In our test at 300 K, MnF₂, MnO and MnTe, and NiO and Fe₂O₃ with a U, came out at 0.7 to 1.4 times their measured conductivities, but Cr₂O₃ at 3.4 times.", "An element's sites are numbered in the order in which the structure lists them.", "Wavevectors q are in the reciprocal axes of the conventional cell.", "The remaining notes are on the crystal's structure and ground state.", "Without a U, the gap in r²SCAN+rVV10 of a compound with moments on an open d shell can be several times too narrow.", "r²SCAN+rVV10 can choose the wrong magnetic order, or give one to a crystal that really has none."], "caution": "Some of these results are doubtful; see the notes after them.", "values": {"conductivity_W_per_m_K": null}, "structure": {"cell": {"a": 4.98, "b": 6.353, "c": 6.96, "alpha": 99.25, "beta": 103.41, "gamma": 111.9}, "sites": [["Fe", "1a", 0, 0, 0], ["C", "2i", 0.0964, 0.875, 0.3841], ["C", "2i", 0.1072, 0.8574, 0.5809], ["C", "2i", 0.2172, 0.7448, 0.2549], ["O", "2i", 0.1936, 0.7762, 0.0751], ["O", "2i", 0.3356, 0.6231, 0.328], ["O", "2i", 0.4326, 0.2899, 0.125], ["N", "2i", 0.0126, 0.9833, 0.6994], ["H", "2i", 0.2004, 0.7451, 0.6443], ["H", "2i", 0.4207, 0.6856, 0.9508], ["H", "2i", 0.4298, 0.4375, 0.1955]], "relaxed_in": "r²SCAN+rVV10", "starting_structure": "a measured one from the Crystallography Open Database"}, "ground_state": {"method": "r²SCAN+rVV10", "program": "dft", "energy_above_hull_meV_per_atom": 147, "magnetic_order": "antiferromagnetic"}, "notes_on_the_results": {"notes": ["The conductivity isn't settled, since the calculation gives its phonons a mean width of 30.9% of their frequencies, counting none as over 100%, which is too wide for the method, whose limit is 8%. That width may be the method's error, since the crystal has stiff bonds, with phonons up to 3504 cm⁻¹, and where such bonds swing, as in a molecular ion, this method can overstate four-phonon scattering. Without four-phonon scattering, whose calculated rates are unsure once they are so high, the mean width would be 5.6%. The fitted force constants give no imaginary phonon.", "Much of the heat would pass by tunnelling between modes, which this method overestimates in a crystal of weakly bound layers, chains or molecules. The solution itself came to 1.95 W/(m K), as a mean over directions. That and the figures below may be far off, and count as no values. In our tests, crystals that were too anharmonic mostly came out at 0.4 to 0.9 times their measured conductivities, but CuI at 4 times. The force constants were fitted to the forces in 70 randomly displaced supercells, with Born charges found by perturbation theory with PBEsol+U, on the crystal as relaxed in that, with a U of 3.5 eV on Fe.", "By direction, the solution came to 2.21 W/(m K) along a, 2.29 along b and 2.43 along c, and its principal values are 0.58, 2.03 and 3.25. The lowest lies 24° from the normal to b and c. The lowest isn't settled, since much of it is tunnelling between modes, which this method overestimates across weakly bound layers or chains. The middle principal value, 2.03, may be too high, since 82% of it is tunnelling between modes, which this method overestimates across weakly bound chains or molecules.", "The heat capacity is 3.14 MJ/(m³ K). In displacements as large as classical thermal motion's, the cubic forces are 18% of the harmonic ones. The strongest bonds set that figure, which says little of a loosely held atom. Over all the modes, most of which carry little heat, the phonons' widths are on average 30.9% of their frequencies, and would be 5.6% without four-phonon scattering. Four-phonon collisions make 51% of the scattering of those that carry the heat.", "Half of the heat is carried by phonons below 63 cm⁻¹, and nine tenths below 294, in a spectrum that reaches 3504 and whose widest gap runs from 1691 to 3168. Half is carried by free paths of over 4.8 nm, in modes that hold 0.36% of the heat capacity. Half is carried by phonons that are faster than 3.2 km/s, and half by those that live longer than 0.93 ps. These medians follow whichever modes still carry the heat, so more scattering can raise them.", "By frequency, in steps of 50 cm⁻¹ from zero, the shares of the heat are 41, 34, 3, 4, 3, 5, 4 and 1%, with 5% above 400. By branch, counted from the lowest at each wavevector, the first 6 carry 15, 16, 44, 1, 1 and 1%, and the other 57 together 23%.", "These are the 8 modes with the largest shares of the heat on this mesh of 315 wavevectors, each with its number of equivalent wavevectors, its frequency, speed and lifetime, and their joint share: branch 3 at q = (1/9, 0, 0), ×2, 33 cm⁻¹, 6.1 km/s, 5.2 ps, 9.5%; branch 3 at q = (0, 1/7, 0), ×2, 40 cm⁻¹, 6.6 km/s, 3.4 ps, 7.1%; branch 3 at q = (1/9, −1/7, 0), ×2, 58 cm⁻¹, 7.0 km/s, 1.4 ps, 3.4%; branch 3 at q = (0, 0, 1/5), ×2, 77 cm⁻¹, 7.6 km/s, 0.93 ps, 3.2%; branch 1 at q = (0, 1/7, 0), ×2, 9 cm⁻¹, 2.9 km/s, 6.7 ps, 2.7%; branch 3 at q = (0, 1/7, −1/5), ×2, 72 cm⁻¹, 6.7 km/s, 0.94 ps, 2.4%; branch 3 at q = (1/9, 1/7, −1/5), ×2, 80 cm⁻¹, 7.3 km/s, 0.93 ps, 2.2%; branch 3 at q = (1/9, 0, 1/5), ×2, 71 cm⁻¹, 6.1 km/s, 1.3 ps, 2.1%. The modes nearest Γ also stand for the longer waves that the mesh misses, so their shares, and those of the lowest frequencies, depend on the mesh. The four-phonon rates are sampled at random, so the lifetime and share of a mode that is scattered mostly that way can be far off.", "It would be 38% higher without four-phonon scattering, the same with one isotope of each element, and the same by relaxation times, which treat every collision as resisting the flow. Tunnelling between modes gives 76% of it, or 1.5 W/(m K), which is left out of the shares of the heat above. Our own correction for the longest sound waves, which phono3py's mesh samples poorly, gives 4% of the conductivity. In grains of 100 nm, whose walls scatter every phonon, it is 1.91 W/(m K), or 98% as much. That includes 1.5 W/(m K) of tunnelling, which was calculated again with the walls' scattering added to the modes' widths. Of the heat in those grains, tunnelling aside, half is carried below 71 cm⁻¹ and nine tenths below 306, and the lowest three branches carry 72%. Tunnelling isn't calculated again for the mean values without four-phonon scattering and with one isotope of each element, but is held at 1.5 W/(m K).", "By the fitted force constants, the lowest optical mode at Γ is 116 cm⁻¹, with 64% of its kinetic energy on O (45% on O2), 22% on Fe and 12% on C; and the lowest mode of the waves that double the cell, at q = (0, 1/2, 0), is 27 cm⁻¹, with 33% of its kinetic energy on O (12% on O1 and 11% on O3), 28% on C, 25% on Fe and 12% on N. Under 40 cm⁻¹ the fit can be off by tens of cm⁻¹, and can hide a weak instability. A mode can be low because its atoms are heavy, so these shares needn't show which atom is held most loosely.", "At 600 K its phonons are strongly damped. Heat then also shifts their frequencies, which is left out, and can change the value by a third or more. The widths and the four-phonon share may be too high, and the conductivity too low, since the crystal has stiff bonds, with phonons up to 3504 cm⁻¹, and where such bonds swing, as in a molecular ion, this method can overstate four-phonon scattering. Hydrogen's zero-point motion is large, and its effect on the force constants is left out. In our test, r²SCAN gave LiH 1.5 times its measured conductivity, and NaH 3 times a pressed pellet's.", "A separate calculation of its harmonic spectrum, by frozen waves, found no imaginary mode at its own wavevectors.", "The remaining notes are on the crystal's structure and ground state.", "Its volume ends 8% smaller than in the measured structure from which it began. The calculation leaves out thermal and zero-point expansion."]}, "run_times": {"this_property": ["Drawing of randomly displaced supercells: 5 s on 4 vCPUs (AMD EPYC).", "r²SCAN+rVV10 single point, 74 runs (spin-polarised): from 48 s (126 atoms, 18 k-points) to 7.1 min (210 atoms, 40 k-points) on 16 vCPUs, summing to 2.7 h.", "PBEsol+U single point, 2 runs (42 atoms, 36 k-points, spin-polarised): 11 to 12 s each on 16 vCPUs (AMD EPYC).", "PBEsol+U search for the lowest filling of the orbitals (42 atoms, 8 k-points, spin-polarised, light settings): 27 s on 4 vCPUs (AMD EPYC).", "PBEsol+U relaxation, 3 runs (42 atoms, spin-polarised): from 30 s (48 k-points, 2 steps) to 3.2 min (48 k-points, 29 steps) on 16 vCPUs (AMD EPYC), summing to 4.4 min.", "PBEsol+U single point with band energies, 3 runs (42 atoms, 96 k-points, spin-polarised): from 29 s (bands at 30 k-points) to 53 s (bands at 117 k-points) on 16 vCPUs (AMD EPYC), summing to 1.9 min.", "PBEsol+U DFPT permittivity and Born charges with their ground state (42 atoms, 60 k-points, further k-points of its own for the field's response, spin-polarised): 3.0 min on 16 vCPUs (AMD EPYC).", "phono3py and FourPhonon, phonon Boltzmann transport with three-phonon scattering and randomly sampled four-phonon processes, after a fit of force constants to given forces (21 atoms, 315 three-phonon q-points): 15 min on 16 vCPUs (AMD EPYC).", "Together these used 50 vCPU-hours."]}}